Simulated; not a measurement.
{"formula": "Ni13Al2", "space_group": "P-1", "property": "magnetic ground state among collinear orders", "method": {"name": "r²SCAN", "program": "dft", "known_error": "On metals of V to Ni other than oxides and halides in our tests, it told rightly whether a magnet has a net moment or is an antiferromagnet in 82 of 96, made strong magnets' net moments 14% too large on average, and gave moments to 13 of 22 that have no magnetic order. Its competing phases and elements may have used any of our builds. Put on one zero, their energies agreed within 0.13 meV per atom in nine of ten, but about one magnetic run in fifty ended in another state."}, "notes": ["The moments are spins alone, and a site's is that within a sphere whose radius is about 0.4 of its atom's shortest bond.", "A label such as Ni1 counts that element's sites, in the structure's order.", "Moments that are too large can reverse the polarisation's sign, as they do in iron.", "In our tests r²SCAN made most magnetic metals' net moments too large, a few by over half. A weak moment can be several times too large, and even a large one may not be real."], "caution": "Some of these results are doubtful; see the notes after them.", "values": {"magnetic_order": "ferromagnetic", "kind_of_order_is_decided_in_this_method": true, "net_moment_μB_per_formula_unit": 6.52, "magnetisation_T": 0.47, "site_moments_μB": {"Ni1": 0.59, "Ni2": 0.49, "Ni3": 0.5, "Ni4": 0.67, "Ni5": 0.55, "Ni6": 0.53, "Ni7": 0.64, "Al": -0.04}, "spin_polarisation_at_fermi_level_percent": -62, "list_of_orders": [{"order": "parallel spins", "energy_meV_per_magnetic_atom": 0}, {"order": "no moments", "energy_meV_per_magnetic_atom": 41}]}, "structure": {"cell": {"a": 5.507, "b": 5.559, "c": 6.084, "alpha": 68.36, "beta": 69.15, "gamma": 84.23}, "sites": [["Ni", "1a", 0, 0, 0], ["Ni", "2i", 0.0697, 0.7404, 0.3987], ["Ni", "2i", 0.1971, 0.2026, 0.199], ["Ni", "2i", 0.2685, 0.9372, 0.6027], ["Ni", "2i", 0.3328, 0.6676, 0.0024], ["Ni", "2i", 0.3975, 0.4003, 0.3931], ["Ni", "2i", 0.4695, 0.13, 0.798], ["Al", "2i", 0.1426, 0.4654, 0.7859]], "relaxed_in": "r²SCAN", "starting_structure": "a calculated one from the Alexandria database"}, "ground_state": {"method": "r²SCAN", "program": "dft", "energy_above_hull_meV_per_atom": 47}, "notes_on_the_results": {"notes": ["By their coarse meshes of k-points, the list's energies can be several meV off.", "The polarisation is averaged over about 0.1 eV, and is negative since it favours the minority spin.", "This is the lowest state found from 13 collinear starts. The list's distances and energies, per Ni, are from rougher runs with fewer k-points, on the structure relaxed from parallel spins. With the two compared states relaxed and with the full k-points, the best other state lies 40 meV per Ni higher."]}}